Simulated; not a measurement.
{"formula": "Na", "space_group": "Im-3m", "property": "sound speeds, the Debye temperature, and rough estimates of the thermal conductivity", "method": {"name": "Christoffel's equation for sound, starting from the crystal as relaxed in rVV10", "program": "VASP 6.6.1", "run_in": "rVV10", "by_quantity": ["Debye temperature, longitudinal speed of sound, transverse speed of sound: rVV10, from the elastic constants"], "in_general": "The elastic constants, from strained cells in the ground state's own method, give the speeds and the Debye temperature. Cahill's model gives the conductivity of a glass, and Slack's formula a rough one for the crystal, with no scattering calculated and the anharmonicity guessed from Poisson's ratio. In our test on 51 measured crystals, with r²SCAN's elastic constants, Slack's was typically off by a factor of 2.6, either way. The ground state's own program gives the stresses. Our own scripts fit the elastic constants to them, and apply the published formulas."}, "values": {"longitudinal_sound_speed_of_a_polycrystal_in_km/s": 3.4, "shear_sound_speed_of_a_polycrystal_in_km/s": 1.66, "Debye_mean_of_the_sound_speeds_in_km/s": 1.72, "highest_sound_speed_in_any_direction_in_km/s": 4.01, "lowest_sound_speed_in_any_direction_in_km/s": 0.85, "acoustic_impedance_of_a_polycrystal_in_MRayl": 3.7, "Debye_temperature_from_the_elastic_constants_in_K": 157, "least_lattice_thermal_conductivity_at_300_K_by_Cahill's_model_in_W/(m_K)": 0.34, "lattice_thermal_conductivity_at_300_K_by_Slack's_formula_in_W/(m_K)": null}, "structure": {"cell": {"a": 4.13}, "sites": [["Na", "2a", 0, 0, 0]], "relaxed_in": "rVV10", "starting_structure": "a measured one from the Crystallography Open Database"}, "notes_on_the_results": {"notes": ["Sound, from the elastic constants by VASP's rVV10: in a polycrystal 3.40 km/s lengthwise and 1.66 in shear, from a bulk modulus of 8.6 GPa, a shear modulus of 3.0 GPa and a density of 1.08 g/cm³. Its acoustic impedance is 3.7 MRayl.", "The three waves' speeds in km/s are 2.98, 2.47 and 2.47 along a. Over all directions they range from 0.85 to 4.01.", "Debye temperature: 157 K, from a mean speed of 1.72 km/s, which is over the single crystal's directions and weights the slowest waves most.", "Cahill's model gives 0.34 W/(m K) at 300 K for the conductivity that its lattice would have as a glass, which is roughly the least that it could have.", "In rVV10 it is a metal, whose electrons carry and scatter heat, so Slack's estimate is left out."]}, "run_times": {"this_calculation": ["The learned potential PET-OMat, finite-difference Hessian to precondition DFT's relaxation, 2 runs (1 atom): 1 s each on 4 vCPUs (Intel Xeon).", "VASP, rVV10 relaxation in a fixed cell for the elastic constants, 2 runs (1 atom, 23×23×23 k-mesh, 1 step): 3.2 to 3.4 min each on 4 vCPUs (AMD EPYC).", "Together these used 27 vCPU-minutes."]}}